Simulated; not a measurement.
{"formula": "Mo12NiAl3", "space_group": "Pmmm", "property": "Bader charges", "method": {"name": "r²SCAN, with Bader's analysis of the density", "program": "our DFT code", "known_error": "In our tests on over 100 crystals, our DFT code's and VASP's mean charges of an element differed by 0.01 e in the median, and by about 0.3 e at most, in perchlorates, where our DFT code's match a calculation with all the electrons."}, "notes": ["Sites are numbered by element in the order of the structure's list, and are given only where an element's atoms differ by 0.05 e or more.", "A Bader charge is not an oxidation state: in a salt it's usually smaller, and in an alloy it also counts how the atoms share the space.", "Our own script averages the atoms' charges, and gives any maximum of the density on a bond between two like atoms of a non-metal or metalloid to those atoms.", "Electrons between the atoms, as in an electride, count as an atom's unless the density has a maximum there."], "values": {"mean_charges_e": {"Mo": -0.23, "Ni": -0.59, "Al": 1.13}, "charges_of_unlike_sites_e": {"Mo1": -0.1, "Mo2": -0.39, "Mo3": -0.09, "Mo4": -0.39, "Mo5": -0.22}, "mean_basin_volumes_Å3": {"Mo": 16.7, "Ni": 13.0, "Al": 8.4}}, "structure": {"cell": {"a": 4.928, "b": 4.921, "c": 9.86}, "sites": [["Mo", "2i", 0.2484, 0, 0], ["Mo", "2j", 0.2515, 0, 0.5], ["Mo", "2r", 0, 0.5, 0.1243], ["Mo", "2r", 0, 0.5, 0.3747], ["Mo", "4v", 0.5, 0.2495, 0.2468], ["Ni", "1f", 0.5, 0.5, 0], ["Al", "1h", 0.5, 0.5, 0.5], ["Al", "2q", 0, 0, 0.2495]], "relaxed_in": "r²SCAN", "starting_structure": "a calculated one from the Materials Project"}, "ground_state": {"method": "r²SCAN", "program": "our DFT code", "energy_above_hull_meV_per_atom": 46, "magnetic_order": "none"}, "run_times": {"this_property": ["Our DFT code, r²SCAN single point with Bader charges (16 atoms, 392 k-points): 46 s on 16 vCPUs (Intel Xeon)."]}}